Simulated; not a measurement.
{"formula": "ZnAl2GeN4", "space_group": "I-42m", "property": "surface energy and band edges", "of": {"face": "(1 1 0)", "terminations": ["ZnGeN2, with N at 1.47 Å beneath it as cut", "N, with 2 Al at 0.10 Å beneath it as cut"]}, "method": {"name": "r²SCAN on a slab, with HSE06 for the band edges that are marked so", "program": "dft", "known_error": "In our tests on ten faces, ionisation energies were on average 0.4 eV off in HSE06 and 0.8 in r²SCAN, and up to 1.1 and 1.7 too low (MgO), and seven faces' affinities 0.3 and 0.4 eV off on average, and up to 0.9 and 1.2; the surface energy is untested."}, "notes": ["The band edges are the crystal's own, and leave out the face's states in the gap, which either side may hold.", "The cut breaks 7.3 Al–N (1.89 Å), 3.6 Ge–N (1.86 Å) and 3.6 Zn–N (2.03 Å) bonds per nm², for the two new faces together.", "The slab's two sides differ, so its energy and stress are their means, and any pair of numbers is in the order of the terminations.", "The slab is bare and stoichiometric. A learned potential (PET-OMat) chose its cut and starting positions, from which r²SCAN relaxed it, with its middle held. A reconstruction may have been missed.", "The remaining notes are on the crystal's structure and ground state.", "The gap in r²SCAN is typically 20 to 30% too narrow, by our tests."], "values": {"mean_surface_energy_J_per_m2": 2.26, "ionisation_energy_eV": [6.45, 6.26], "electron_affinity_eV": [3.08, 2.89], "ionisation_energy_hse06_eV": [6.91, 6.82], "electron_affinity_hse06_eV": [2.68, 2.59], "filled_surface_states_above_valence_top_eV": 0.56, "empty_surface_states_below_conduction_bottom_eV": 0.36, "mean_tensile_surface_stress_averaged_over_directions_N_per_m": -0.7, "outer_atoms_move_out_from_slab_middle_A": [{"N": -0.03, "Ge": -0.24, "Zn": -0.14}, {"N": 0.08}]}, "structure": {"cell": {"a": 4.462, "c": 8.725}, "sites": [["Zn", "2a", 0, 0, 0], ["Al", "4d", 0, 0.5, 0.25], ["Ge", "2b", 0, 0, 0.5], ["N", "8i", 0.2334, 0.2334, 0.3693]], "relaxed_in": "r²SCAN", "starting_structure": "a calculated one from the Alexandria database", "slab": {"atoms": 48, "thickness_A": 18.9, "surface_cell": {"a": 5.38, "b": 5.38, "gamma": 108.3}}}, "ground_state": {"method": "r²SCAN", "program": "dft", "energy_above_hull_meV_per_atom": 9, "magnetic_order": "none"}, "run_times": {"this_property": ["The learned potential PET-OMat, first guess at the structure, which DFT may not use (8 atoms): 9 s on 4 vCPUs (AMD EPYC).", "The learned potential PET-OMat, screening and relaxations of candidate slabs, 4 runs (at most 128 atoms): from 84 s (1 face) to 8.4 min (13 faces) on 16 vCPUs (AMD EPYC), summing to 13 min.", "r²SCAN single point, 18 runs: from 15 s (48 atoms, 16 k-points, cell with vacuum) to 4.4 min (80 atoms, 77 k-points, cell with vacuum) on 16 vCPUs (AMD EPYC), summing to 22 min.", "r²SCAN single point, 14 runs: from 3 s (8 atoms, 128 k-points) to 1.9 min (8 atoms, 2,431 k-points) on 4 vCPUs, summing to 8.9 min.", "r²SCAN relaxation in a fixed cell (32 atoms, 9 k-points, cell with vacuum, 5 steps): 27 s on 4 vCPUs (Intel Xeon 6975P-C).", "r²SCAN relaxation in a fixed cell, 5 runs (cell with vacuum): from 17 s (48 atoms, 6 k-points, 5 steps) to 49 s (80 atoms, 15 k-points, 4 steps) on 16 vCPUs (AMD EPYC), summing to 2.5 min.", "r²SCAN single point with band energies, 3 runs (cell with vacuum): from 34 s (48 atoms, 16 k-points, bands at 24 k-points) to 1.8 min (80 atoms, 12 k-points, bands at 29 k-points) on 16 vCPUs (AMD EPYC), summing to 4.1 min.", "r²SCAN single point with band energies (8 atoms, 75 k-points, bands at 1 k-point): 6 s on 4 vCPUs (AMD EPYC).", "HSE06 single point (8 atoms, 75 k-points): 14 s on 16 vCPUs (Intel Xeon).", "HSE06 single point, 3 runs (cell with vacuum): from 2.6 min (32 atoms, 9 k-points) to 15 min (48 atoms, 8 k-points) on 16 vCPUs (AMD EPYC), summing to 28 min.", "Together these used 19 vCPU-hours.", "These runs were for 7 cuts of its faces together."]}}